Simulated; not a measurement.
{"material": "amorphous SiO₂/largely crystalline HfO₂ with an oxide layer of 75% Mo and 25% Te", "family": "dipole layers between amorphous silica and largely crystalline hafnia", "design": {"dopant": "Te", "codopant": "Mo", "share": 75}, "added_cations_1e14_per_cm2": {"Mo": 5.44, "Te": 1.81}, "method": "Learned potentials made this structure. NEP89 quenched the two films, and PET-MAD relaxed them, and then, with every mass set to 25 u, melted the middle of the stack at 5000 K, held it at 3200 K for 4.5 ps, cooled it to 1400 K in 9 ps and then to 100 K, and relaxed it. r²SCAN at 500 eV (PAW, Γ point, dipole correction) then relaxed it for up to 12 steps, towards 0.12 eV/Å. Atoms tagged 0 stayed where the potentials put them, and those tagged 2 moved as one body. The undoped stacks' and crystalline oxides' values were calculated beforehand in the DFT code, with the same PAW files. A threshold shift is the vacuum step of a blank, which is the same stack with a layer of HfO₂, less this stack's.", "check_against_measurements": "This method missed its check: for six elements, differences between mean shifts were 0.32 V off, where 0.25 was allowed and predicting no change gives 0.44. That supports a large change's direction, and not its size. The other quantities are unchecked. No measured shift was compared for Mo. No measured shift was compared for Te.", "limits": "There is no silicon channel, gate metal or fixed charge, and the layer was put at the interface by hand. The potentials have no explicit long-range electrostatics. PET-MAD's energies favour large dipoles more than r²SCAN's do, so it probably exaggerates differences between layers. The slab's free faces can set its gap. The melt's height is fixed by an assumed volume for each oxide, which the added thickness mostly repeats.", "note": "This is one small glass. Its step scatters from glass to glass by 0.6 to 1.2 V, depending on the layer, so only the mean of many is a prediction. A state's shares are as the DFT code divides it among the atoms, and another division would give other shares.", "zero_of_the_shifts": "The blank only adds HfO₂ to HfO₂, which should shift nothing, yet its vacuum step lies 0.26 ± 0.05 V from that of the stack with no layer, for an unknown cause. So the zero of these shifts is unsure by about that much, and those from the blank were mostly more negative than the measured ones.", "threshold_shift_of_all_cells_V": {"mean": -0.479, "standard_error": 0.072, "cells": 123, "mean_from_the_stack_with_no_layer": -0.195}, "r2SCAN": {"vacuum_step_hafnia_less_silica_eV": -1.454, "slab_gap_eV": 2.625, "highest_filled_state_shares": {"O": 0.95, "Si": 0.0, "Hf": 0.05, "Mo": 0.0, "Te": 0.0}, "lowest_empty_state_shares": {"O": 0.38, "Si": 0.0, "Hf": 0.02, "Mo": 0.59, "Te": 0.0}, "threshold_shift_V": -0.387, "largest_force_left_eV_per_angstrom": 0.077, "dopants": {"Mo": {"effective_coordination_number": 4.25, "oxygen_bond_angstrom": 1.811, "share_of_its_oxygens_on_Si": 0.2, "share_of_its_oxygens_on_Hf": 0.44}, "Te": {"effective_coordination_number": 3.15, "oxygen_bond_angstrom": 1.933, "share_of_its_oxygens_on_Si": 0.33, "share_of_its_oxygens_on_Hf": 0.5}}, "Si_O_Si_bridges": 44, "oxygens_on_one_Si": 8, "O_O_bonds": 0}, "structure_from_the_learned_potentials": {"cell_angstrom": [10.5, 10.5, 31.0], "elements": "O Si O Si O O Si Si O Si O Si O O O O Si O O O O Si Si O O O Si O O O O O Si O O O O Si O O O O Si O O Si Si Si O O O Si O O Si O O O O O O Si Si O O O O O Si Si Si Si O Hf O O Hf O O O Hf Hf O O O Hf O Hf O Hf O O Hf O O O O Hf O O O O O Hf Hf O O Hf Hf O O Hf Hf O Hf O O Hf O O O O O O O O Hf O Hf O Hf O O O O O O Hf O O O Hf Hf Hf O Mo O Te O O O O O O O Mo O O Mo Mo O O O O Te O O O O O O Mo Mo O", "tags": "001110000111110001010111100110010101011101101011111100110110000000000011112222222112121111212222121111112121222222222121111222211122121211112111111111111111111111111111111111", "positions_angstrom": [[10.264, 2.8, 5.598], [2.263, 7.018, 7.143], [3.624, 8.493, 10.627], [7.324, 0.666, 12.381], [5.667, 8.509, 12.127], [3.798, 2.827, 8.388], [10.419, 5.594, 7.638], [8.931, 3.667, 6.107], [3.517, 6.931, 6.14], [5.771, 7.305, 13.23], [6.064, 2.254, 9.476], [4.986, 3.51, 9.512], [8.479, 4.604, 11.921], [4.72, 0.279, 10.697], [2.628, 7.058, 8.723], [5.298, 7.05, 7.964], [6.586, 6.3, 8.556], [3.702, 1.796, 17.904], [7.691, 7.498, 8.621], [8.838, 6.849, 10.842], [1.378, 5.684, 6.96], [0.754, 1.432, 12.201], [4.445, 9.46, 11.597], [8.967, 2.631, 10.058], [0.394, 0.31, 11.102], [4.754, 1.205, 6.446], [3.985, 2.627, 6.783], [7.213, 0.207, 10.804], [1.224, 2.61, 18.652], [5.816, 10.239, 8.417], [1.142, 0.468, 6.228], [5.417, 7.775, 14.756], [9.658, 3.0, 8.668], [3.653, 10.022, 12.879], [2.437, 2.69, 6.235], [4.663, 6.177, 12.84], [10.167, 6.987, 8.415], [8.592, 6.163, 12.284], [4.195, 3.43, 10.916], [6.086, 0.29, 13.345], [7.506, 3.908, 5.321], [1.08, 8.248, 10.629], [5.999, 0.649, 9.778], [3.308, 9.922, 7.538], [8.668, 0.047, 13.129], [5.055, 7.336, 6.376], [0.384, 9.602, 10.05], [9.078, 7.609, 9.456], [5.722, 5.054, 9.598], [7.559, 2.266, 12.278], [9.358, 9.162, 9.733], [3.099, 5.825, 12.664], [1.452, 8.335, 6.635], [1.031, 9.946, 8.635], [2.464, 7.467, 10.265], [2.847, 4.264, 12.977], [5.306, 8.948, 6.153], [2.57, 6.136, 11.164], [7.277, 6.72, 13.033], [5.923, 6.235, 5.511], [10.247, 4.506, 8.82], [1.723, 9.815, 7.213], [6.281, 4.722, 6.082], [6.855, 5.044, 7.571], [4.933, 3.802, 6.154], [8.547, 2.899, 7.49], [9.44, 5.187, 6.417], [0.447, 2.175, 8.083], [0.943, 2.064, 6.514], [4.836, 10.209, 7.111], [3.435, 2.948, 12.24], [8.789, 3.071, 11.619], [9.531, 2.393, 19.772], [4.079, 8.272, 16.149], [0.65, 6.392, 25.616], [0.645, 8.834, 25.677], [9.4, 2.446, 25.255], [2.396, 6.441, 23.657], [4.146, 6.391, 25.614], [2.397, 1.193, 23.673], [2.396, 7.687, 25.246], [2.476, 6.362, 21.507], [2.164, 7.534, 16.142], [9.396, 9.166, 23.864], [3.925, 6.916, 17.864], [5.899, 2.446, 25.255], [6.482, 8.023, 20.129], [5.804, 1.327, 21.406], [7.135, 10.055, 18.184], [9.167, 1.216, 21.551], [5.894, 6.445, 23.656], [0.898, 7.672, 21.557], [0.649, 5.028, 24.139], [2.397, 3.911, 23.858], [7.648, 8.834, 25.679], [0.648, 3.59, 25.674], [7.648, 2.666, 21.569], [9.397, 7.689, 25.248], [6.189, 5.066, 19.957], [8.31, 7.701, 18.022], [0.028, 8.642, 14.753], [4.158, 5.293, 22.05], [0.942, 2.46, 21.552], [0.525, 9.244, 20.304], [4.147, 10.28, 24.155], [0.424, 10.435, 21.952], [9.4, 6.441, 23.66], [0.635, 3.86, 20.238], [7.648, 10.282, 24.158], [5.899, 3.916, 23.86], [7.648, 1.148, 25.632], [2.398, 2.443, 25.255], [0.647, 10.28, 24.156], [9.401, 3.912, 23.856], [7.651, 5.028, 24.137], [0.651, 1.146, 25.632], [4.145, 8.832, 25.676], [9.558, 6.42, 21.57], [4.148, 1.146, 25.631], [0.688, 5.156, 22.018], [4.132, 2.432, 21.3], [4.207, 10.492, 22.132], [9.429, 4.978, 20.143], [5.898, 9.17, 23.868], [7.651, 3.59, 25.67], [5.898, 1.197, 23.673], [5.896, 7.688, 25.246], [2.492, 4.155, 16.708], [5.593, 0.928, 17.962], [2.38, 10.284, 20.196], [4.147, 5.027, 24.138], [2.396, 9.166, 23.864], [7.675, 5.767, 22.021], [9.398, 1.192, 23.674], [0.553, 10.22, 18.258], [7.646, 6.393, 25.61], [0.668, 1.698, 16.518], [2.626, 1.26, 21.615], [1.924, 8.044, 19.093], [9.228, 8.073, 20.464], [4.147, 3.589, 25.671], [5.784, 6.324, 21.373], [7.626, 3.755, 19.81], [3.894, 9.086, 19.617], [5.171, 0.113, 19.854], [7.846, 8.781, 19.218], [3.109, 1.86, 15.311], [9.622, 0.53, 14.76], [2.22, 1.957, 11.872], [4.041, 7.576, 20.941], [2.2, 6.711, 13.687], [6.437, 2.16, 19.382], [0.018, 6.041, 15.852], [10.218, 2.661, 12.25], [8.816, 1.326, 17.346], [7.831, 3.305, 16.236], [4.487, 9.487, 17.71], [8.841, 2.297, 14.905], [2.407, 2.448, 16.832], [4.415, 0.581, 14.326], [7.427, 4.639, 15.297], [0.696, 0.831, 13.742], [6.314, 2.568, 16.721], [8.376, 3.966, 17.813], [2.069, 6.531, 17.863], [4.407, 2.16, 13.267], [9.911, 6.435, 13.204], [9.251, 10.43, 19.82], [2.08, 5.277, 19.839], [3.34, 9.855, 15.214], [5.461, 0.557, 15.753], [10.265, 1.296, 18.286], [0.551, 7.017, 14.564], [7.579, 0.084, 21.986]]}, "structure_after_r2SCAN": {"cell_angstrom": [10.5, 10.5, 31.0], "elements": "O Si O Si O O Si Si O Si O Si O O O O Si O O O O Si Si O O O Si O O O O O Si O O O O Si O O O O Si O O Si Si Si O O O Si O O Si O O O O O O Si Si O O O O O Si Si Si Si O Hf O O Hf O O O Hf Hf O O O Hf O Hf O Hf O O Hf O O O O Hf O O O O O Hf Hf O O Hf Hf O O Hf Hf O Hf O O Hf O O O O O O O O Hf O Hf O Hf O O O O O O Hf O O O Hf Hf Hf O Mo O Te O O O O O O O Mo O O Mo Mo O O O O Te O O O O O O Mo Mo O", "tags": "001110000111110001010111100110010101011101101011111100110110000000000011112222222112121111212222121111112121222222222121111222211122121211112111111111111111111111111111111111", "positions_angstrom": [[10.264, 2.8, 5.598], [2.263, 7.018, 7.143], [3.665, 8.491, 10.59], [7.42, 0.608, 12.311], [5.771, 8.429, 11.998], [3.798, 2.827, 8.388], [10.419, 5.594, 7.638], [8.931, 3.667, 6.107], [3.517, 6.931, 6.14], [5.862, 7.269, 13.148], [6.09, 2.264, 9.439], [5.006, 3.511, 9.495], [8.611, 4.554, 11.976], [4.789, 0.272, 10.705], [2.628, 7.058, 8.723], [5.298, 7.05, 7.964], [6.586, 6.3, 8.556], [4.118, 1.67, 17.788], [7.691, 7.498, 8.621], [8.875, 6.787, 10.819], [1.378, 5.684, 6.96], [0.875, 1.384, 12.164], [4.544, 9.413, 11.55], [9.002, 2.616, 10.067], [0.472, 0.304, 11.051], [4.754, 1.205, 6.446], [3.985, 2.627, 6.783], [7.287, 0.22, 10.722], [1.663, 2.258, 18.591], [5.816, 10.239, 8.417], [1.142, 0.468, 6.228], [5.513, 7.792, 14.646], [9.658, 3.0, 8.668], [3.764, 9.914, 12.872], [2.437, 2.69, 6.235], [4.754, 6.135, 12.78], [10.167, 6.987, 8.415], [8.688, 6.125, 12.278], [4.256, 3.426, 10.912], [6.203, 0.172, 13.253], [7.506, 3.908, 5.321], [1.124, 8.226, 10.643], [6.036, 0.663, 9.753], [3.308, 9.922, 7.538], [8.779, -0.063, 13.0], [5.055, 7.336, 6.376], [0.416, 9.566, 10.048], [9.08, 7.593, 9.457], [5.724, 5.062, 9.586], [7.683, 2.206, 12.309], [9.384, 9.132, 9.772], [3.195, 5.764, 12.635], [1.452, 8.335, 6.635], [1.031, 9.946, 8.635], [2.506, 7.45, 10.268], [2.972, 4.208, 12.993], [5.306, 8.948, 6.153], [2.632, 6.108, 11.154], [7.363, 6.665, 13.013], [5.923, 6.235, 5.511], [10.247, 4.506, 8.82], [1.723, 9.815, 7.213], [6.281, 4.722, 6.082], [6.855, 5.044, 7.571], [4.933, 3.802, 6.154], [8.547, 2.899, 7.49], [9.44, 5.187, 6.417], [0.447, 2.175, 8.083], [0.943, 2.064, 6.514], [4.836, 10.209, 7.111], [3.56, 2.89, 12.247], [8.898, 3.026, 11.638], [9.913, 2.137, 19.556], [4.236, 8.221, 16.117], [1.014, 6.108, 25.366], [1.009, 8.549, 25.428], [9.764, 2.161, 25.005], [2.76, 6.157, 23.408], [4.51, 6.106, 25.365], [2.761, 0.909, 23.424], [2.76, 7.403, 24.997], [2.852, 6.126, 21.241], [2.255, 7.539, 16.116], [9.76, 8.882, 23.615], [4.171, 6.548, 17.451], [6.263, 2.161, 25.005], [6.886, 7.795, 19.95], [6.262, 1.187, 21.211], [7.473, 9.784, 17.91], [9.555, 0.962, 21.32], [6.258, 6.161, 23.407], [1.248, 7.415, 21.385], [1.013, 4.744, 23.89], [2.761, 3.627, 23.608], [8.012, 8.549, 25.43], [1.012, 3.306, 25.424], [8.039, 2.44, 21.374], [9.761, 7.405, 24.998], [6.509, 4.869, 19.689], [8.71, 7.478, 17.826], [0.094, 8.585, 14.81], [4.517, 5.037, 21.8], [1.253, 2.218, 21.398], [0.892, 8.966, 20.096], [4.511, 9.996, 23.906], [0.785, 10.17, 21.721], [9.764, 6.157, 23.411], [1.005, 3.609, 20.043], [8.012, 9.997, 23.908], [6.263, 3.632, 23.61], [8.012, 0.864, 25.383], [2.762, 2.159, 25.006], [1.011, 9.996, 23.906], [9.765, 3.627, 23.606], [8.015, 4.743, 23.887], [1.015, 0.862, 25.382], [4.509, 8.548, 25.426], [9.933, 6.168, 21.336], [4.512, 0.862, 25.381], [1.057, 4.898, 21.78], [4.522, 2.183, 21.197], [4.492, 10.121, 21.8], [9.836, 4.756, 19.883], [6.262, 8.886, 23.618], [8.015, 3.306, 25.42], [6.262, 0.913, 23.424], [6.26, 7.404, 24.997], [2.752, 4.016, 16.711], [5.983, 0.736, 17.793], [2.68, 10.165, 19.946], [4.511, 4.743, 23.889], [2.76, 8.882, 23.615], [8.048, 5.411, 21.744], [9.762, 0.908, 23.425], [0.851, 9.909, 18.053], [8.009, 6.109, 25.361], [0.995, 1.544, 16.428], [2.957, 1.072, 21.399], [2.384, 7.744, 19.057], [9.612, 7.803, 20.235], [4.511, 3.304, 25.422], [6.146, 6.081, 21.148], [7.997, 3.62, 19.639], [4.326, 9.056, 19.756], [5.738, -0.051, 19.703], [8.218, 8.571, 18.995], [3.362, 1.783, 15.234], [9.735, 0.349, 14.621], [2.341, 1.908, 11.866], [4.444, 7.348, 20.806], [2.301, 6.654, 13.67], [6.837, 2.025, 19.175], [0.181, 5.913, 15.788], [10.346, 2.617, 12.224], [9.133, 1.092, 17.19], [8.12, 3.196, 16.061], [4.741, 9.288, 17.747], [9.13, 2.187, 14.778], [2.742, 2.307, 16.822], [4.545, 0.471, 14.28], [7.67, 4.555, 15.183], [0.814, 0.688, 13.656], [6.645, 2.378, 16.519], [8.707, 3.784, 17.65], [2.332, 6.342, 17.688], [4.57, 2.062, 13.195], [10.01, 6.453, 13.179], [9.57, 10.16, 19.617], [2.468, 4.973, 19.622], [3.432, 9.816, 15.22], [5.655, 0.339, 15.678], [10.61, 1.018, 18.078], [0.668, 6.974, 14.555], [7.948, -0.149, 21.761]]}, "run_times": ["melt and quench of 2 cells with the learned potential PET-MAD, 64 runs (174 atoms): 2,649 to 7,517 s each on 4 vCPUs (AMD EPYC, Intel Xeon).", "r²SCAN relaxation, 128 runs (174 atoms): 119 to 996 s each on 16 vCPUs (AMD EPYC, Intel Xeon).", "HSE06 single point, 4 runs (174 atoms): 611 to 1,104 s each on 16 vCPUs (AMD EPYC, Intel Xeon)."]}